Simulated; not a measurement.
{"formula": "Sc6SnS3", "space_group": "P2_1/m", "property": "altermagnetism and spin splitting", "method": {"name": "r²SCAN", "program": "dft", "known_error": "Its classing of a given order agreed with a second analysis for all 137 antiferromagnets in our tests, so it is as sure as the calculated order and structure."}, "notes": ["The values leave out spin–orbit coupling."], "caution": "The crystal's structure or ground state is in some doubt; see the notes after the results.", "values": {"is_altermagnet": false, "largest_spin_moment_within_a_sphere_μB": 0.24}, "structure": {"cell": {"a": 10.586, "b": 3.554, "c": 11.218, "beta": 103.59}, "sites": [["Sc", "2e", 0.0241, 0.25, 0.1378], ["Sc", "2e", 0.203, 0.25, 0.7472], ["Sc", "2e", 0.3115, 0.25, 0.2728], ["Sc", "2e", 0.4167, 0.25, 0.5933], ["Sc", "2e", 0.6776, 0.25, 0.9683], ["Sc", "2e", 0.876, 0.25, 0.5477], ["Sn", "2e", 0.5515, 0.25, 0.1809], ["S", "2e", 0.142, 0.25, 0.9562], ["S", "2e", 0.6459, 0.25, 0.5671], ["S", "2e", 0.9618, 0.25, 0.3495]], "relaxed_in": "r²SCAN", "starting_structure": "a calculated one from the Alexandria database"}, "ground_state": {"method": "r²SCAN", "program": "dft", "energy_above_hull_meV_per_atom": 92, "magnetic_order": "antiferromagnetic", "kind_of_order_is_decided_in_this_method": false}, "notes_on_the_results": {"notes": ["In the calculated order, spins are parallel out to 3.42 Å, and opposed in all of the Sc3–Sc4 pairs at 3.50 Å and in all of the Sc4–Sc4 pairs at 3.52 Å. An element's sites are numbered as they come in the structure. The real crystal's pattern can be another.", "It isn't an altermagnet, since a translation takes one spin's atoms to the other's, which makes the two spins' bands the same at every k-point. None of the orders that were searched is one.", "The remaining notes are on the crystal's structure and ground state.", "Started from a learned potential's guess instead, DFT relaxes the crystal into another form, with space group P2_1/m and 20.37 Å³ per atom, which is 3 meV per atom lower.", "The magnetic order is undecided, since the lowest states are too close to rank with confidence. DFT often gives a metal weak moments that the real one lacks, so this one's may not be real."]}}